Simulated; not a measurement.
{"formula": "Ta3TeI4Cl3", "space_group": "P3m1", "property": "band gap", "method": {"name": "HSE06, without phonons or spin–orbit coupling, but for the values that name the coupling", "program": "dft", "known_error": "We have no test on such crystals, and in our tests on other compounds of early transition metals HSE06 was usually wider than the measured gap, mostly an edge of absorption, by 0.4 to 1.0 eV."}, "notes": ["The change that spin–orbit coupling makes to the gap is from HSE06 made self-consistent with it."], "values": {"band_gap_eV": 1.54, "gap_type": "direct", "valence_top_at": "M", "conduction_bottom_at": "M", "least_direct_gap_eV": 1.54, "band_gap_with_spin_orbit_eV": 1.47, "gap_type_with_spin_orbit": "indirect", "least_direct_gap_with_spin_orbit_eV": 1.53}, "structure": {"cell": {"a": 7.432, "c": 6.725}, "sites": [["Ta", "3d", 0.1295, 0.8705, 0], ["Te", "1a", 0, 0, 0.3165], ["I", "1b", "1/3", "2/3", 0.7656], ["I", "3d", 0.5026, 0.4974, 0.225], ["Cl", "3d", 0.8432, 0.1568, 0.7695]], "relaxed_in": "r²SCAN+rVV10", "starting_structure": "a calculated one, made by putting other elements into a structure from the Materials Project or the Crystallography Open Database and relaxing it with the learned potential PET-OMat"}, "ground_state": {"method": "r²SCAN+rVV10", "program": "dft", "energy_above_hull_meV_per_atom": 6, "band_gap_eV": 0.98, "band_gap_with_spin_orbit_eV": 0.96, "magnetic_order": "none"}, "run_times": {"this_property": ["HSE06 single point with band energies, 2 runs (11 atoms, bands at 2 k-points): 37 s (4×4×4 k-mesh) and 39 s (18 k-points) on 16 vCPUs.", "HSE06+SOC single point with band energies (11 atoms, 18 k-points, bands at 2 k-points): 3.2 min on 32 vCPUs (Intel Xeon).", "Together these used 2.1 vCPU-hours."]}}